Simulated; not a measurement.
{"material": "NbSi₂ on ZnTe(110)", "family": "semiconductors under one contact", "design": {"semiconductor": "ZnTe", "face": "(110)", "contact": "NbSi2"}, "name": "NbSi₂ on ZnTe(110)", "semiconductor": "ZnTe", "semiconductor_face": "(110)", "contact": "NbSi2", "contact_structure": "CrSi₂ type", "contact_space_group": "P6_222", "spin": "none, so any magnetic order is left out", "terminating_element": null, "segregated_element": null, "method": "Periodic cells of alternating semiconductor and contact, each with two interfaces and its own orientation of the contact, which takes the strain. The learned potential PET-MAD chose each cell's endings and arrangement. Our DFT code then relaxed all but the semiconductor's middle in r²SCAN (PAW, 480 eV). A barrier joins r²SCAN's Fermi level to the bulk's HSE06 band edges through the electrostatic potential in that middle, with spin–orbit coupling in the valence edge. It and the interface energy are means of the cell's two interfaces. The interface energy is against the bulk semiconductor and the strained contact, whose strain energy is the learned potential's, at the chemical potentials given, which are in the middle of any range that is left free, and against the pure element for any added atoms. That with no reservoir has each cell at the potentials that favour it least, of those that the two crystals allow. A relaxation has settled once its forces are under 0.12 eV/Å and the next step promises under 0.03 eV, or once they are under 0.35 eV/Å and two steps have gained under 0.03 eV.", "check_against_measurements": {"summary": "The calculated electron barriers were compared with 84 published values, for cleanly laid metals and a few silicides on 16 semiconductors, and their difference between two semiconductors under one contact was 0.42 eV off (root mean square), or 0.38 eV without two partly finished cases. Diamond, SiC, GaN and ZnO were then set aside, as their barriers had been 0.6 to 1.2 eV off in separate checks of changing the contact, and on the other eleven it was 0.30 eV off, against 0.58 eV for predicting none, with barriers that were 0.16 eV too low on average, and nearly 0.4 eV on ZnS, ZnTe and CdTe. The difference between two contacts on one III–V crystal was worse than predicting none, and so was that between two nitrides or other such compounds on Si or Ge. On Ge, counting a later comparison, six of the seven contacts that were calculated under 0.35 eV measure 0.49 to 0.60. The ordered alloys, InAs, GaSb, AlSb, AlP, BP, BAs, BeTe, CdSe, the polar faces of CdS, compound contacts on any of these but Si and Ge, hole barriers, interface energies and the effect of changing the face are unchecked.", "properties": {"electron barrier": {"bar": "missed, with an error in a change of 0.42 eV, against a bar of 0.40 and 1.50 for predicting no change, once two partly finished cases are counted", "least_change_taken_as_resolved": "0.45 eV"}}, "failed": {"a barrier's change between two contacts on one III–V crystal": "an error in a change of 0.22 eV, against a bar of 0.40 and 0.17 for predicting no change", "a barrier's change between two nitrides or other such compounds on Si or Ge": "an error in a change of 0.36 eV, against a bar of 0.40 and 0.26 for predicting no change"}}, "notes": ["with one cell, the barrier is that of the arrangement found, and another search could give a different one", "every interface is clean and at 0 K; the search lets the outer 3 to 4 Å of each crystal mix, which for a reactive metal can take up most or all of the contact, as that may be only 11 Å thick", "the search is short and can miss the lowest arrangement, and the barriers have no image lowering or band bending", "the k-mesh is shifted to leave out the zone's centre, so states at a band's very edge aren't sampled; a negative barrier means that the Fermi level lies in the band, and its size is rough", "VASP supplied the band edges' small steps from the k-mesh to the true extrema, and the spin–orbit shift"], "electron_barrier_eV": 1.06, "hole_barrier_eV": 0.9, "hse06_band_gap_eV": 1.96, "interface_energy_J_per_m2": 1.82, "interface_energy_with_no_reservoir_J_per_m2": 1.82, "values_are": "means over the cells", "cells_without_a_result": 0, "barrier_standard_error_eV": 0.14, "barrier_standard_error_is": "from the 0.14 eV by which such a contact's cells usually scatter", "chemical_potentials_against_the_elements_eV": {"Zn": -0.57, "Te": -0.57, "Nb": -0.8, "Si": -0.4}, "cells": [{"contact_face": "(0001)", "contact_strains_percent": [4.1, 2.0], "area_angstrom2": 105.8, "formula": "Nb40Si80Te52Zn52", "electron_barrier_eV": 1.06, "hole_barrier_eV": 0.9, "interface_energy_J_per_m2": 1.82, "k_mesh": [4, 2, 1], "largest_force_eV_per_angstrom": 0.092, "relaxation_settled": true, "thickest_mixed_layer_angstrom": 0.0, "contact_atoms": 120, "contact_atoms_over_3.6_angstrom_from_the_semiconductors": 90, "structure_from_the_learned_potential": {"lattice_angstrom": [[-8.647, 0.0, 0.0], [-4.324, -12.229, 0.0], [0.33, 6.074, 45.788]], "species": ["Si", "Si", "Nb", "Si", "Si", "Nb", "Si", "Si", "Nb", "Nb", "Nb", "Si", "Si", "Si", "Si", "Si", "Si", "Si", "Si", "Nb", "Si", "Si", "Nb", "Nb", "Si", "Nb", "Si", "Nb", "Si", "Si", "Zn", "Zn", "Te", "Zn", "Zn", "Te", "Te", "Te", "Te", "Te", "Te", "Te", "Zn", "Zn", "Zn", "Zn", "Zn", "Te", "Zn", "Zn", "Zn", "Te", "Te", "Te", "Te", "Te", "Te", "Te", "Zn", "Zn", "Zn", "Zn", "Te", "Te", "Te", "Te", "Zn", "Zn", "Zn", "Zn", "Te", "Te", "Te", "Te", "Zn", "Zn", "Zn", "Zn", "Te", "Te", "Te", "Te", "Zn", "Zn", "Zn", "Zn", "Te", "Te", "Te", "Te", "Zn", "Zn", "Zn", "Zn", "Te", "Te", "Te", "Te", "Zn", "Zn", "Zn", "Zn", "Te", "Te", "Te", "Te", "Zn", "Zn", "Zn", "Zn", "Te", "Te", "Te", "Zn", "Zn", "Te", "Zn", "Zn", "Zn", "Zn", "Zn", "Zn", "Te", "Te", "Te", "Te", "Te", "Te", "Te", "Zn", "Zn", "Te", "Zn", "Zn", "Si", "Si", "Nb", "Si", "Nb", "Si", "Nb", "Si", "Nb", "Si", "Si", "Nb", "Si", "Si", "Si", "Si", "Si", "Si", "Si", "Nb", "Nb", "Nb", "Si", "Nb", "Si", "Si", "Si", "Nb", "Si", "Si", "Si", "Si", "Si", "Si", "Si", "Nb", "Nb", "Nb", "Nb", "Nb", "Si", "Si", "Si", "Si", "Si", "Si", "Si", "Si", "Si", "Si", "Si", "Si", "Si", "Si", "Si", "Nb", "Nb", "Nb", "Nb", "Nb", "Nb", "Nb", "Nb", "Nb", "Nb", "Si", "Si", "Si", "Si", "Si", "Si", "Si", "Si", "Si", "Si", "Si", "Si", "Si", "Si", "Si", "Nb", "Nb", "Nb", "Nb", "Nb", "Si", "Si", "Si", "Si", "Si"], "cartesian_positions_angstrom": [[-3.048, -6.806, -18.646], [-5.914, -6.945, -18.634], [-8.816, -11.767, -18.603], [-5.92, -2.054, -18.588], [-3.054, -1.939, -18.579], [-8.791, -6.883, -18.572], [-7.366, -9.277, -18.571], [-10.246, -9.398, -18.573], [-4.48, -9.323, -18.56], [-4.489, -4.423, -18.561], [-8.801, -2.003, -18.542], [-5.95, -11.811, -18.517], [-1.616, -4.47, -18.501], [-7.327, -4.377, -18.498], [-11.648, -11.702, -18.491], [-1.71, -1.838, -16.499], [-7.244, -1.905, -16.49], [-10.396, -6.819, -16.496], [-11.57, -9.114, -16.48], [-4.471, -6.878, -16.484], [-7.184, -6.91, -16.447], [-6.065, -9.34, -16.434], [-8.812, -9.284, -16.433], [-4.481, -1.965, -16.408], [-7.352, -11.736, -16.406], [-8.8, -4.522, -16.4], [-10.191, -11.87, -16.367], [-4.484, -11.776, -16.346], [-2.995, -4.579, -16.345], [-5.971, -4.624, -16.328], [-11.168, -10.512, -14.553], [-2.194, -3.24, -14.355], [-8.804, -7.08, -14.346], [-6.584, -3.212, -14.33], [-5.25, -10.124, -14.218], [-8.72, -1.337, -13.98], [-4.218, -7.69, -13.828], [-4.369, -1.79, -13.635], [-6.554, -4.543, -11.98], [-2.178, -4.529, -11.963], [-10.772, -10.729, -11.951], [-6.46, -10.699, -11.907], [-4.366, -6.02, -11.838], [-8.695, -6.022, -11.781], [-8.607, -12.194, -11.747], [-12.953, -12.201, -11.654], [-10.833, -9.12, -9.77], [-8.642, -7.659, -9.756], [-6.45, -9.149, -9.744], [-6.475, -3.072, -9.745], [-2.174, -3.066, -9.734], [-4.329, -7.592, -9.722], [-4.322, -1.539, -9.65], [-8.644, -1.576, -9.635], [-10.814, -10.672, -7.611], [-6.486, -10.681, -7.587], [-6.485, -4.594, -7.584], [-2.156, -4.593, -7.58], [-8.645, -6.125, -7.563], [-4.319, -6.106, -7.532], [-12.97, -12.205, -7.523], [-8.651, -12.203, -7.523], [-8.647, -7.643, -5.405], [-4.324, -7.643, -5.405], [-4.324, -1.529, -5.405], [-8.647, -1.529, -5.405], [-6.486, -3.057, -5.405], [-2.162, -3.057, -5.405], [-6.486, -9.172, -5.405], [-10.809, -9.172, -5.405], [-6.486, -4.586, -3.243], [-2.162, -4.586, -3.243], [-6.486, -10.701, -3.243], [-10.809, -10.701, -3.243], [-8.647, -12.229, -3.243], [-4.324, -12.229, -3.243], [-4.324, -6.115, -3.243], [-8.647, -6.115, -3.243], [-4.324, -1.529, -1.081], [-8.647, -1.529, -1.081], [-4.324, -7.643, -1.081], [-8.647, -7.643, -1.081], [-6.486, -9.172, -1.081], [-10.809, -9.172, -1.081], [-2.162, -3.057, -1.081], [-6.486, -3.057, -1.081], [-6.486, -10.701, 1.081], [-10.809, -10.701, 1.081], [-2.162, -4.586, 1.081], [-6.486, -4.586, 1.081], [-4.324, -6.115, 1.081], [-8.647, -6.115, 1.081], [-4.324, -12.229, 1.081], [-8.647, -12.229, 1.081], [-4.324, -7.643, 3.243], [-8.647, -7.643, 3.243], [-8.647, -1.529, 3.243], [-4.324, -1.529, 3.243], [-2.162, -3.057, 3.243], [-6.486, -3.057, 3.243], [-10.809, -9.172, 3.243], [-6.486, -9.172, 3.243], [-2.162, -4.586, 5.405], [-6.486, -4.586, 5.405], [-10.809, -10.701, 5.405], [-6.486, -10.701, 5.405], [-4.324, -12.229, 5.405], [-8.647, -12.229, 5.405], [-8.647, -6.115, 5.405], [-4.324, -6.115, 5.405], [-8.649, -7.711, 7.497], [-4.323, -7.676, 7.511], [-8.644, -1.508, 7.563], [-6.513, -3.061, 7.569], [-2.143, -3.039, 7.573], [-4.328, -1.561, 7.578], [-6.471, -9.202, 7.577], [-10.815, -9.21, 7.587], [-8.657, -6.093, 9.504], [-4.354, -6.098, 9.605], [-8.596, -12.169, 9.616], [-12.923, -12.161, 9.672], [-6.501, -4.599, 9.743], [-2.197, -4.629, 9.779], [-6.467, -10.677, 9.796], [-10.735, -10.69, 9.815], [-4.277, -7.93, 11.482], [-8.743, -1.588, 11.669], [-8.572, -7.476, 11.812], [-7.721, -4.021, 12.055], [-10.708, -9.346, 12.168], [-4.148, -0.986, 12.185], [-6.452, -9.386, 12.194], [-1.793, -4.423, 12.388], [-11.299, -10.766, 14.166], [-5.627, -10.713, 14.181], [-8.471, -5.691, 14.186], [-2.77, -5.774, 14.21], [-8.476, -10.666, 14.244], [-5.596, -5.646, 14.247], [-4.153, -8.102, 14.253], [-6.893, -3.253, 14.271], [-4.143, -3.196, 14.275], [-5.767, -0.822, 14.296], [-1.382, -3.026, 14.321], [-8.483, -0.79, 14.326], [-2.557, -0.728, 14.34], [-10.034, -8.038, 14.33], [-6.92, -7.992, 14.342], [-9.954, -5.622, 16.335], [-9.949, -10.525, 16.343], [-7.011, -10.614, 16.344], [-7.005, -5.723, 16.357], [-8.48, -8.148, 16.383], [-4.144, -10.567, 16.401], [-8.476, -3.24, 16.402], [-2.706, -3.312, 16.415], [-4.165, -0.798, 16.417], [-5.59, -3.194, 16.413], [-5.579, -8.083, 16.423], [-11.357, -8.201, 16.428], [-4.144, -5.68, 16.447], [-7.041, -0.862, 16.474], [-1.26, -0.724, 16.49], [-4.945, -11.783, 18.581], [-9.274, -9.367, 18.551], [-4.966, -6.918, 18.579], [-9.282, -4.477, 18.556], [-4.952, -2.023, 18.577], [-10.63, -11.793, 18.573], [-6.324, -9.366, 18.556], [-10.629, -6.907, 18.559], [-6.318, -4.473, 18.559], [-1.996, -2.027, 18.584], [-7.678, -11.794, 18.562], [-3.339, -9.362, 18.58], [-7.678, -6.908, 18.552], [-3.339, -4.467, 18.593], [-7.685, -2.033, 18.584], [-5.629, -0.853, 20.735], [-5.632, -10.629, 20.735], [-9.95, -8.194, 20.726], [-5.63, -5.747, 20.735], [-1.301, -3.309, 20.735], [-11.32, -10.525, 20.741], [-6.999, -8.078, 20.728], [-2.675, -5.646, 20.74], [-6.993, -3.195, 20.735], [-2.677, -0.737, 20.737], [-8.477, -0.799, 20.736], [-8.476, -10.58, 20.738], [-4.154, -8.137, 20.738], [-8.475, -5.696, 20.734], [-4.154, -3.246, 20.743], [-4.152, -0.8, 22.894], [-4.153, -10.582, 22.892], [-8.476, -8.139, 22.893], [-4.154, -5.698, 22.897], [-8.475, -3.248, 22.888], [-9.953, -10.53, 22.891], [-5.628, -8.082, 22.903], [-9.951, -5.651, 22.893], [-5.633, -3.2, 22.897], [-1.303, -0.742, 22.895], [-6.994, -0.856, 22.894], [-6.992, -10.632, 22.894], [-11.321, -8.198, 22.902], [-6.995, -5.75, 22.894], [-2.675, -3.312, 22.895], [-4.947, -11.803, 25.069], [-9.288, -9.369, 25.05], [-4.947, -6.916, 25.079], [-9.286, -4.476, 25.039], [-4.94, -2.04, 25.047], [-10.646, -11.799, 25.058], [-6.305, -9.372, 25.075], [-10.648, -6.914, 25.072], [-6.311, -4.48, 25.071], [-1.984, -2.034, 25.048], [-7.679, -11.788, 25.048], [-3.352, -9.372, 25.079], [-7.66, -6.922, 25.053], [-3.343, -4.481, 25.075], [-7.674, -2.027, 25.053]]}, "structure_relaxed_in_r2scan": {"lattice_angstrom": [[-8.647, 0.0, 0.0], [-4.324, -12.229, 0.0], [0.293, 6.061, 45.802]], "species": ["Si", "Si", "Nb", "Si", "Si", "Nb", "Si", "Si", "Nb", "Nb", "Nb", "Si", "Si", "Si", "Si", "Si", "Si", "Si", "Si", "Nb", "Si", "Si", "Nb", "Nb", "Si", "Nb", "Si", "Nb", "Si", "Si", "Zn", "Zn", "Te", "Zn", "Zn", "Te", "Te", "Te", "Te", "Te", "Te", "Te", "Zn", "Zn", "Zn", "Zn", "Zn", "Te", "Zn", "Zn", "Zn", "Te", "Te", "Te", "Te", "Te", "Te", "Te", "Zn", "Zn", "Zn", "Zn", "Te", "Te", "Te", "Te", "Zn", "Zn", "Zn", "Zn", "Te", "Te", "Te", "Te", "Zn", "Zn", "Zn", "Zn", "Te", "Te", "Te", "Te", "Zn", "Zn", "Zn", "Zn", "Te", "Te", "Te", "Te", "Zn", "Zn", "Zn", "Zn", "Te", "Te", "Te", "Te", "Zn", "Zn", "Zn", "Zn", "Te", "Te", "Te", "Te", "Zn", "Zn", "Zn", "Zn", "Te", "Te", "Te", "Zn", "Zn", "Te", "Zn", "Zn", "Zn", "Zn", "Zn", "Zn", "Te", "Te", "Te", "Te", "Te", "Te", "Te", "Zn", "Zn", "Te", "Zn", "Zn", "Si", "Si", "Nb", "Si", "Nb", "Si", "Nb", "Si", "Nb", "Si", "Si", "Nb", "Si", "Si", "Si", "Si", "Si", "Si", "Si", "Nb", "Nb", "Nb", "Si", "Nb", "Si", "Si", "Si", "Nb", "Si", "Si", "Si", "Si", "Si", "Si", "Si", "Nb", "Nb", "Nb", "Nb", "Nb", "Si", "Si", "Si", "Si", "Si", "Si", "Si", "Si", "Si", "Si", "Si", "Si", "Si", "Si", "Si", "Nb", "Nb", "Nb", "Nb", "Nb", "Nb", "Nb", "Nb", "Nb", "Nb", "Si", "Si", "Si", "Si", "Si", "Si", "Si", "Si", "Si", "Si", "Si", "Si", "Si", "Si", "Si", "Nb", "Nb", "Nb", "Nb", "Nb", "Si", "Si", "Si", "Si", "Si"], "cartesian_positions_angstrom": [[-3.0, -6.774, -18.631], [-5.889, -6.946, -18.619], [-8.794, -11.739, -18.626], [-5.899, -2.058, -18.58], [-3.063, -1.919, -18.601], [-8.773, -6.852, -18.523], [-7.347, -9.235, -18.579], [-10.255, -9.391, -18.576], [-4.45, -9.271, -18.547], [-4.443, -4.383, -18.509], [-8.781, -1.975, -18.517], [-5.934, -11.778, -18.51], [-1.595, -4.421, -18.482], [-7.269, -4.31, -18.486], [-11.607, -11.631, -18.49], [-1.784, -1.594, -16.535], [-7.139, -1.609, -16.499], [-10.389, -6.843, -16.458], [-11.536, -9.071, -16.46], [-4.44, -6.844, -16.5], [-7.128, -6.919, -16.422], [-6.066, -9.353, -16.442], [-8.796, -9.317, -16.457], [-4.45, -1.822, -16.424], [-7.39, -11.636, -16.373], [-8.73, -4.669, -16.43], [-10.08, -11.76, -16.296], [-4.45, -11.696, -16.374], [-2.897, -4.664, -16.311], [-6.007, -4.739, -16.318], [-11.231, -10.515, -14.561], [-2.231, -3.238, -14.424], [-8.779, -7.093, -14.311], [-6.66, -3.208, -14.48], [-5.232, -10.138, -14.194], [-8.799, -1.387, -14.044], [-4.287, -7.69, -13.824], [-4.429, -1.841, -13.65], [-6.58, -4.532, -11.983], [-2.196, -4.543, -11.956], [-10.804, -10.78, -11.964], [-6.488, -10.749, -11.915], [-4.402, -6.007, -11.846], [-8.703, -6.009, -11.742], [-8.644, -12.249, -11.745], [-12.984, -12.252, -11.668], [-10.854, -9.148, -9.806], [-8.654, -7.693, -9.752], [-6.454, -9.176, -9.774], [-6.487, -3.101, -9.763], [-2.191, -3.091, -9.75], [-4.341, -7.608, -9.728], [-4.337, -1.563, -9.632], [-8.658, -1.602, -9.628], [-10.823, -10.677, -7.608], [-6.492, -10.687, -7.581], [-6.492, -4.607, -7.573], [-2.162, -4.606, -7.568], [-8.652, -6.137, -7.581], [-4.326, -6.117, -7.548], [-12.978, -12.21, -7.542], [-8.661, -12.202, -7.535], [-8.647, -7.643, -5.405], [-4.324, -7.643, -5.405], [-4.324, -1.529, -5.405], [-8.647, -1.529, -5.405], [-6.486, -3.057, -5.405], [-2.162, -3.057, -5.405], [-6.486, -9.172, -5.405], [-10.809, -9.172, -5.405], [-6.486, -4.586, -3.243], [-2.162, -4.586, -3.243], [-6.486, -10.701, -3.243], [-10.809, -10.701, -3.243], [-8.647, -12.229, -3.243], [-4.324, -12.229, -3.243], [-4.324, -6.115, -3.243], [-8.647, -6.115, -3.243], [-4.324, -1.529, -1.081], [-8.647, -1.529, -1.081], [-4.324, -7.643, -1.081], [-8.647, -7.643, -1.081], [-6.486, -9.172, -1.081], [-10.809, -9.172, -1.081], [-2.162, -3.057, -1.081], [-6.486, -3.057, -1.081], [-6.486, -10.701, 1.081], [-10.809, -10.701, 1.081], [-2.162, -4.586, 1.081], [-6.486, -4.586, 1.081], [-4.324, -6.115, 1.081], [-8.647, -6.115, 1.081], [-4.324, -12.229, 1.081], [-8.647, -12.229, 1.081], [-4.324, -7.643, 3.243], [-8.647, -7.643, 3.243], [-8.647, -1.529, 3.243], [-4.324, -1.529, 3.243], [-2.162, -3.057, 3.243], [-6.486, -3.057, 3.243], [-10.809, -9.172, 3.243], [-6.486, -9.172, 3.243], [-2.162, -4.586, 5.405], [-6.486, -4.586, 5.405], [-10.809, -10.701, 5.405], [-6.486, -10.701, 5.405], [-4.324, -12.229, 5.405], [-8.647, -12.229, 5.405], [-8.647, -6.115, 5.405], [-4.324, -6.115, 5.405], [-8.639, -7.725, 7.486], [-4.308, -7.69, 7.495], [-8.633, -1.515, 7.561], [-6.51, -3.076, 7.597], [-2.124, -3.06, 7.608], [-4.314, -1.584, 7.568], [-6.458, -9.212, 7.6], [-10.805, -9.228, 7.616], [-8.631, -6.14, 9.522], [-4.325, -6.143, 9.61], [-8.585, -12.157, 9.581], [-12.894, -12.147, 9.681], [-6.478, -4.638, 9.754], [-2.166, -4.67, 9.802], [-6.449, -10.68, 9.793], [-10.709, -10.679, 9.824], [-4.204, -7.988, 11.493], [-8.682, -1.594, 11.665], [-8.479, -7.528, 11.881], [-7.733, -4.034, 12.04], [-10.618, -9.354, 12.32], [-4.163, -1.015, 12.151], [-6.408, -9.393, 12.269], [-1.733, -4.43, 12.406], [-11.257, -10.891, 14.164], [-5.732, -10.819, 14.156], [-8.498, -5.622, 14.218], [-2.864, -5.687, 14.142], [-8.531, -10.824, 14.275], [-5.551, -5.564, 14.219], [-4.175, -7.977, 14.267], [-6.877, -3.276, 14.279], [-4.141, -3.241, 14.298], [-5.814, -0.841, 14.262], [-1.405, -2.995, 14.305], [-8.505, -0.767, 14.345], [-2.551, -0.774, 14.299], [-10.133, -7.766, 14.34], [-6.837, -7.751, 14.377], [-9.986, -5.561, 16.331], [-9.998, -10.468, 16.329], [-7.02, -10.581, 16.326], [-7.008, -5.706, 16.351], [-8.489, -8.13, 16.357], [-4.178, -10.54, 16.349], [-8.487, -3.2, 16.385], [-2.685, -3.323, 16.42], [-4.17, -0.782, 16.363], [-5.597, -3.163, 16.417], [-5.561, -8.068, 16.446], [-11.368, -8.22, 16.422], [-4.144, -5.667, 16.47], [-7.045, -0.878, 16.46], [-1.296, -0.7, 16.475], [-4.966, -11.762, 18.566], [-9.283, -9.357, 18.545], [-4.986, -6.904, 18.585], [-9.287, -4.466, 18.552], [-4.954, -1.998, 18.575], [-10.641, -11.778, 18.561], [-6.346, -9.352, 18.554], [-10.646, -6.888, 18.55], [-6.31, -4.458, 18.563], [-1.999, -2.006, 18.591], [-7.695, -11.781, 18.55], [-3.353, -9.354, 18.573], [-7.698, -6.886, 18.537], [-3.338, -4.446, 18.597], [-7.676, -2.016, 18.583], [-5.648, -0.844, 20.737], [-5.653, -10.624, 20.735], [-9.971, -8.19, 20.725], [-5.652, -5.744, 20.739], [-1.315, -3.305, 20.738], [-11.322, -10.502, 20.738], [-7.001, -8.052, 20.726], [-2.674, -5.626, 20.74], [-6.993, -3.168, 20.737], [-2.677, -0.709, 20.736], [-8.482, -0.779, 20.741], [-8.489, -10.57, 20.746], [-4.16, -8.126, 20.749], [-8.483, -5.684, 20.741], [-4.157, -3.222, 20.751], [-4.161, -0.784, 22.903], [-4.159, -10.569, 22.901], [-8.484, -8.131, 22.898], [-4.162, -5.686, 22.903], [-8.485, -3.225, 22.894], [-9.969, -10.509, 22.908], [-5.643, -8.058, 22.918], [-9.967, -5.631, 22.904], [-5.649, -3.174, 22.906], [-1.318, -0.713, 22.908], [-6.997, -0.846, 22.907], [-6.994, -10.623, 22.907], [-11.322, -8.189, 22.919], [-6.991, -5.745, 22.903], [-2.682, -3.304, 22.906], [-4.951, -11.785, 25.097], [-9.293, -9.361, 25.071], [-4.947, -6.892, 25.107], [-9.302, -4.454, 25.047], [-4.968, -2.021, 25.061], [-10.652, -11.785, 25.085], [-6.3, -9.358, 25.093], [-10.643, -6.892, 25.091], [-6.336, -4.464, 25.08], [-1.996, -2.01, 25.056], [-7.677, -11.769, 25.08], [-3.358, -9.362, 25.098], [-7.662, -6.908, 25.06], [-3.352, -4.474, 25.093], [-7.69, -2.005, 25.071]]}}], "notes_on_the_results": {"notes": ["the calculated gap is 0.2 to 0.4 eV narrower than the measured one"]}, "run_times": ["structure search with the learned potential PET-MAD (224 atoms): 1,084 s on 16 vCPUs (Intel Xeon).", "r²SCAN relaxation in our DFT code (224 atoms): 322 s on 60 vCPUs (Intel Xeon).", "r²SCAN single point in our DFT code (224 atoms): 960 s on 60 vCPUs (Intel Xeon)."]}